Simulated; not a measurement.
{"formula": "CaGe4O9", "space_group": "C2", "property": "point defect", "of": {"defect": "Li on Ca's site"}, "method": {"name": "DD-RSH-CAM supercell at one k-point, with the atoms held where r²SCAN left them after a search in PBEsol, and corrected for its size", "program": "VASP 6.6.1, with our DFT code for the band gap and the permittivities, and pydefect 0.10.1 for the correction", "known_error": "Four deep acceptors' levels were 0.4 to 1.2 eV deeper than measured."}, "notes": ["Charges from +3 to −1 were calculated, in a supercell of 70 atoms whose images lie 10.1 Å apart. There, at one mean-value k-point, away from Γ, VASP relaxed 18 defect structures with PBEsol, and then, with r²SCAN, the best at each charge that the defect held. A relaxation stops, often at its first step in the second functional, once it is predicted to gain under 4 meV more in the first or 8 meV in the second, and that gain is counted. One that runs out of steps may have up to 50 meV left. The size correction (after Kumagai and Oba) uses a static permittivity of 11.2 to 12.0 by axis.", "Only the nearest neighbours are listed, so longer bonds may be left out.", "In our tests on nine oxides of Zn, Cd or main-group metals, DD-RSH-CAM's gap was always wider than the measured one, by 0.7 eV on average. So this gap may be too wide, and levels may lie nearer one edge or both than is given.", "The remaining notes are on the crystal's structure and ground state.", "The gap in r²SCAN is typically 20 to 30% too narrow, by our tests."], "caution": "Some of these results are doubtful; see the notes after them.", "values": {"host_band_gap_eV": 7.14, "stable_charges": null, "transition_levels": [{"charges": "+2/0", "above_valence_band_eV": null, "below_conduction_band_eV": null}, {"charges": "0/-1", "above_valence_band_eV": 2.56, "below_conduction_band_eV": 4.58}]}, "structure": {"cell": {"a": 7.208, "b": 11.119, "c": 4.715, "beta": 116.13}, "sites": [["Ca", "2a", 0, 0, 0], ["Ge", "2a", 0, 0.6865, 0], ["Ge", "2b", 0, 0.5105, 0.5], ["Ge", "4c", 0.2249, 0.286, 0.3173], ["O", "2a", 0, 0.2295, 0], ["O", "4c", 0.1051, 0.8168, 0.8467], ["O", "4c", 0.1441, 0.5718, 0.8755], ["O", "4c", 0.2017, 0.4211, 0.4918], ["O", "4c", 0.2218, 0.6731, 0.4023]], "relaxed_in": "r²SCAN", "starting_structure": "a calculated one from the Open Quantum Materials Database"}, "ground_state": {"method": "r²SCAN", "program": "our DFT code", "energy_above_hull_meV_per_atom": 27, "magnetic_order": "none"}, "notes_on_the_results": {"notes": ["VASP then ran DD-RSH-CAM on five of the defect's structures and on the perfect cell, with the atoms held. Those are the states that were stable in r²SCAN or might become so, and the hybrid hasn't tested any other charge. The valence-band top is the perfect cell's highest level, moved by r²SCAN's step from its k-point to the true top, and the gap of 7.1 eV is DD-RSH-CAM's by our DFT code. DD-RSH-CAM's share of exact exchange falls from 100% at short range to 30% at long range, which is the inverse of the crystal's electronic permittivity, and is half way between at 0.3 Å.", "The study in r²SCAN has these doubts. The closed shell at a charge of +1 came out unstable beside a stable open one, from whose structure it wasn't started. So a lower form or spin of it may have been missed, and its energy and levels aren't settled. By this method a hole also traps itself in the perfect crystal, by 1.00 eV, so no more than the rest of its depth binds it to the defect. The hybrid ran only on its structures, so a level beside a charge of +1 isn't settled here either.", "As the Fermi level rises through the gap, the defect's charge seems to go from +2 to 0, then −1. (+2/0) isn't settled, and came out 1.76 eV above the valence-band top and 5.38 eV below the conduction-band bottom. It takes more than one electron at once (negative U), and there the charge +1 lies 0.77 eV higher. (0/−1) lies 2.56 eV above the valence-band top and 4.58 eV below the conduction-band bottom.", "Counting from the valence-band top, the study from r²SCAN's energies, in HSE06's gap of 5.2 eV, has (+2/0) unsettled at 0.24 eV; (0/−1) at 1.60 eV. That puts (0/−1) 3.57 eV below HSE06's conduction-band bottom. That study's energy at a charge of 0 isn't plain r²SCAN's, whose self-interaction tends to spread a carrier. The trapped hole's energy is taken from its orbital, as calculated in the same structure without that carrier. Not all of that study's levels are settled.", "At a charge of −1, it has 5 O at 1.98 to 2.66 Å, where Ca had 7 O at 2.39 to 2.57 Å (of which 2 O are now 2.92 to 3.11 Å away), and lies 0.6 Å off the site. At a charge of 0, with one unpaired electron and 80% of the atoms' spin on one O, it has 4 O at 1.92 to 2.46 Å, where Ca had 7 O at 2.39 to 2.57 Å (of which 3 O are now 2.87 to 3.15 Å away), and lies 0.7 Å off the site. At a charge of +2, with one unpaired electron and 92% of the atoms' spin on two O, it has 3 O at 1.93 to 2.13 Å, where Ca had 7 O at 2.39 to 2.57 Å (of which 4 O are now 2.80 to 3.31 Å away), and lies 1.3 Å off the site, and one O atom has moved 1.4 Å off its site, and two O have formed a bond of 1.33 Å.", "At a charge of +2, DD-RSH-CAM leaves a force of 3.2 eV/Å, net of any in the perfect cell, on an atom, so that state might gain up to some tenths of an eV by relaxing. With self-interaction taken out, the study in r²SCAN traps a hole 1.60 eV from the valence-band top, at a charge of 0. Methods can differ by half an eV or more on such a carrier, even on one structure."]}, "run_times": {"this_property": ["Our DFT code, r²SCAN DFPT permittivity and Born charges with their ground state (14 atoms, 60 k-points, further k-points of its own for the field's response): 13 s on 16 vCPUs (AMD EPYC).", "Our DFT code, RPA@r²SCAN dielectric matrix at one q-point with its ground state (14 atoms, 4 k-points, 708 empty bands, 150 eV screening cutoff): 21 s on 16 vCPUs (AMD EPYC).", "Our DFT code, DD-RSH-CAM single point (14 atoms, 36 k-points): 42 s on 16 vCPUs (AMD EPYC).", "Our DFT code, DD-RSH-CAM's screened stand-in single point with band energies (14 atoms, 36 k-points, bands at 3 k-points): 53 s on 16 vCPUs (AMD EPYC).", "Our DFT code, r²SCAN single point (14 atoms, 60 k-points): 13 s on 4 vCPUs (AMD EPYC).", "Our DFT code, HSE06 single point with band energies (14 atoms, 36 k-points, bands at 3 k-points): 48 s on 16 vCPUs (AMD EPYC).", "Our DFT code, r²SCAN single point with band energies (14 atoms, 105 k-points, bands at 4 k-points): 20 s on 4 vCPUs (AMD EPYC).", "Our DFT code, r²SCAN DFPT Γ-point phonons, permittivity and Born charges with their ground state (14 atoms, 60 k-points, further k-points of its own for the field's response): 36 s on 16 vCPUs (AMD EPYC).", "pydefect, finite-size charge corrections, 33 runs: 2 to 3 s each on 4 vCPUs (AMD EPYC), summing to 76 s.", "Its runs, timed or not, include those on the perfect crystal, and the semilocal search for the defect's structures."]}}